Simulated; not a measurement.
{"formula": "MnAgAu2", "space_group": "I-4m2", "property": "relaxed structure and formation energy", "method": {"name": "r²SCAN", "program": "dft", "known_error": "On magnetic metals in our tests, it missed measured formation enthalpies by 0.08 eV per atom and volumes by 2% on average. Its competing phases and elements may have used any of our builds. Put on one zero, their energies agreed within 0.13 meV per atom in nine of ten, but about one magnetic run in fifty ended in another state."}, "notes": ["A learned potential took the relaxation's first steps, and DFT finished it. No distortion of lower symmetry was looked for, except any that an order of spins or orbitals brings, so the crystal may be unstable against one.", "The values with spin–orbit coupling rest on a further run, with no atom moved and the spins started along c. All the others leave it out.", "The hull is built from a list of measured and predicted phases of these elements, in the same method. Most of those were relaxed by a learned potential and then loosely by DFT, which in a few left the potential's cell as it was.", "In our tests the cohesive energies of 22 transition metals missed by 0.4 eV per atom on average, and a compound carries its elements' errors in proportion.", "The states at the Fermi level are averaged over about 0.1 eV.", "A label such as Au1 counts that element's sites, in the structure's order.", "The formation energy is relative to antiferromagnetic δ-Mn (lower in r²SCAN than its usual form), fcc Ag and fcc Au.", "Our list of phases has no other structure of this formula, so none was compared.", "A non-collinear magnetic order, of which none was calculated, may be lower.", "r²SCAN can give a metal moments that are too large, or that the real one lacks, and can choose the wrong order."], "caution": "Some of these results are doubtful; see the notes after them.", "structure": {"cell": {"a": 4.04, "c": 8.292}, "sites": [["Mn", "2a", 0, 0, 0], ["Ag", "2c", 0, 0.5, 0.25], ["Au", "2b", 0, 0, 0.5], ["Au", "2d", 0, 0.5, 0.75]], "relaxed_in": "r²SCAN", "before_relaxation": {"source": "a calculated one from the Alexandria database", "space_group": "I-4m2", "cell": {"a": 4.075, "c": 8.298}, "sites": [["Mn", "2a", 0, 0, 0], ["Ag", "2c", 0, 0.5, 0.25], ["Au", "2b", 0, 0, 0.5], ["Au", "2d", 0, 0.5, 0.75]]}}, "values": {"formation_energy_eV_per_atom": -0.183, "energy_above_hull_meV_per_atom": 48, "cohesive_energy_eV_per_atom": 3.42, "band_gap_eV": 0.0, "states_at_fermi_level_per_eV_per_atom": 0.31, "unenhanced_sommerfeld_coefficient_mJ_per_K2_per_mol_of_atoms": 0.73, "density_g_per_cm3": 13.66, "volume_Å3_per_atom": 16.92, "magnetic_order": "antiferromagnetic", "kind_of_order_is_decided_in_this_method": true, "net_moment_μB_per_formula_unit": 0.0, "formation_energy_with_spin_orbit_eV_per_atom": -0.191, "band_gap_with_spin_orbit_eV": 0.0, "states_at_fermi_level_with_spin_orbit_per_eV_per_atom": 0.31, "dimensions_of_bonding": 3, "is_polar": false, "nearest_neighbours_Å": {"Ag–Au": 2.86, "Mn–Au": 2.86}, "neighbours": {"Mn": "8 Au (4 at 2.86 and 4 at 2.89 Å) and 4 Ag at 2.89 Å [cuboctahedron]", "Ag": "8 Au (4 at 2.86 and 4 at 2.89 Å) and 4 Mn at 2.89 Å [cuboctahedron]", "Au1": "4 Mn at 2.86 Å, 4 Ag at 2.89 Å and 4 Au at 2.89 Å [cuboctahedron]", "Au2": "4 Ag at 2.86 Å, 4 Mn at 2.89 Å and 4 Au at 2.89 Å [cuboctahedron]"}, "lowest_mixture_of_other_formulas": [{"formula": "Mn2Au3", "space_group": "I4/mmm", "share_of_atoms": 0.417, "formation_energy_eV_per_atom": -0.326, "structure_is_from": "Alexandria"}, {"formula": "Ag3Au", "space_group": "Pm-3m", "share_of_atoms": 0.333, "formation_energy_eV_per_atom": -0.059, "structure_is_from": "the Materials Project"}, {"formula": "MnAu2", "space_group": "I4/mmm", "share_of_atoms": 0.25, "formation_energy_eV_per_atom": -0.299, "structure_is_from": "the Materials Project"}], "energy_above_that_mixture_meV_per_atom": 48}, "notes_on_the_results": {"notes": ["In its magnetic order, a distortion strains the crystal by up to 0.3%, which is averaged out in the structure that is given."]}, "run_times": {"relaxation_and_ground_state": ["The learned potential PET-OMat, first guess at the structure, which DFT may not use (4 atoms): 10 s on 4 vCPUs (Intel Xeon).", "r²SCAN single point, 6 runs (spin-polarised): from 6 s (4 atoms, 128 k-points) to 19 s (4 atoms, 432 k-points, light settings) on 4 vCPUs (Intel Xeon), summing to 87 s.", "r²SCAN single point, 5 runs (spin-polarised): from 8 s (8 atoms, 288 k-points, light settings) to 72 s (16 atoms, 1,152 k-points) on 16 vCPUs, summing to 3.3 min.", "r²SCAN relaxation (4 atoms, 600 k-points, spin-polarised, 5 steps): 18 s on 4 vCPUs (Intel Xeon).", "r²SCAN relaxation, 5 runs (spin-polarised): from 14 s (4 atoms, 3,200 k-points, 5 steps) to 4.0 min (16 atoms, 1,152 k-points, 4 steps) on 16 vCPUs, summing to 7.5 min.", "r²SCAN single point with band energies (16 atoms, 1,152 k-points, bands at 229 k-points, spin-polarised): 3.6 min on 16 vCPUs (Intel Xeon).", "r²SCAN single point with density of states (16 atoms, 98 k-points, 784-point k-mesh for the density of states, spin-polarised): 96 s on 16 vCPUs (Intel Xeon).", "r²SCAN+SOC single point with density of states (16 atoms, 98 k-points, 784-point k-mesh for the density of states): 4.2 min on 16 vCPUs (Intel Xeon).", "Together these used 5.5 vCPU-hours."]}}